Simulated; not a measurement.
{"formula": "SrCu2(BO3)2", "space_group": "I-42m", "property": "relaxed structure and formation energy", "method": {"name": "r²SCAN", "program": "dft", "known_error": "On oxides and halides in our tests, it missed measured formation enthalpies by 0.07 eV per atom and volumes by 1% on average. Its competing phases and elements may have used any of our builds. Put on one zero, their energies agreed within 0.13 meV per atom in nine of ten, but about one magnetic run in fifty ended in another state."}, "notes": ["A learned potential took the relaxation's first steps, and DFT finished it. No distortion of lower symmetry was looked for, except any that an order of spins or orbitals brings, so the crystal may be unstable against one.", "The hull is built from a list of measured and predicted phases of these elements, in the same method. Most of those were relaxed by a learned potential and then loosely by DFT, which in a few left the potential's cell as it was.", "In our tests the cohesive energies of 22 transition metals missed by 0.4 eV per atom on average, and a compound carries its elements' errors in proportion.", "A label such as O1 counts that element's sites, in the structure's order.", "The formation energy is relative to fcc Sr (ferromagnetic in r²SCAN, unlike the real metal; the moments lower that metal by about 8 meV per Sr atom), fcc Cu, α-rhombohedral B and O₂ molecules.", "A non-collinear magnetic order, of which none was calculated, may be lower.", "r²SCAN can choose the wrong magnetic order, or give one to a crystal that really has none."], "caution": "Some of these results are doubtful; see the notes after them.", "structure": {"cell": {"a": 8.999, "c": 6.682}, "sites": [["Sr", "4c", 0, 0.5, 0], ["Cu", "8i", 0.1148, 0.1148, 0.2233], ["B", "8i", 0.2042, 0.2042, 0.7581], ["O", "8i", 0.0982, 0.0982, 0.787], ["O", "16j", 0.1462, 0.328, 0.2447]], "relaxed_in": "r²SCAN", "before_relaxation": {"source": "a measured one from the Crystallography Open Database", "space_group": "I-42m", "cell": {"a": 8.991, "c": 6.648}, "sites": [["Sr", "4c", 0, 0.5, 0], ["Cu", "8i", 0.1145, 0.1145, 0.2116], ["B", "8i", 0.2054, 0.2054, 0.761], ["O", "8i", 0.0995, 0.0995, 0.8005], ["O", "16j", 0.1458, 0.3276, 0.2427]]}}, "values": {"formation_energy_eV_per_atom": -2.105, "energy_above_hull_meV_per_atom": 35, "cohesive_energy_eV_per_atom": 5.65, "band_gap_eV": 1.48, "gap_is_direct": false, "least_direct_gap_eV": 1.61, "density_g_per_cm3": 4.08, "volume_Å3_per_atom": 12.3, "magnetic_order": "antiferromagnetic", "kind_of_order_is_decided_in_this_method": true, "net_moment_μB_per_formula_unit": 0.0, "dimensions_of_bonding": 3, "is_polar": false, "nearest_neighbours_Å": {"B–O": 1.36, "Cu–O": 1.92, "Sr–O": 2.61}, "neighbours": {"Sr": "8 O (4 at 2.61 and 4 at 2.65 Å) [SrO₈ cube]", "Cu": "4 O (2 at 1.92 and 2 at 1.94 Å) [CuO₄ square, angles 73 to 103°]", "B": "3 O (1 at 1.36 and 2 at 1.38 Å)", "O1": "1 B at 1.36 Å and 2 Cu at 1.92 Å", "O2": "1 B at 1.38 Å, 1 Cu at 1.94 Å (B–O–Cu 86°) and 2 Sr at 2.61 and 2.65 Å"}, "shortest_distances_of_other_pairs_Å": {"Cu–Cu": 2.92, "Sr–Sr": 3.34, "Sr–Cu": 3.91}, "lowest_mixture_of_other_formulas": [{"formula": "SrB2O4", "space_group": "P2_1/c", "share_of_atoms": 0.636, "formation_energy_eV_per_atom": -2.923, "structure_is_by_analogy": true}, {"formula": "CuO", "space_group": "C2/c", "share_of_atoms": 0.364, "formation_energy_eV_per_atom": -0.771, "structure_is_from": "the Materials Project"}], "energy_above_that_mixture_meV_per_atom": 35}, "measured": ["Measured at 100 K: a = 8.991 Å and c = 6.648 Å (Sparta et al., The European Physical Journal B 19, 507, 2001; COD 1501632). The relaxed volume is 0.7% larger. In the measured cell, the relaxed fractional coordinates put every atom within 0.10 Å of its measured place.", "Measurements find no magnetic order, at low temperatures, by magnetic susceptibility, on a single crystal (with spin-singlet dimers and a spin gap; Kudo et al., arXiv:cond-mat/0409178, 2004).", "The measured pressure of the first change of structure is 4.7 GPa, to a monoclinic structure, by an x-ray study (quoted by Waki et al., arXiv:0706.0112, 2007).", "Measured: density 4.1 g/cm³ (tetragonal).", "Measured: volume 12.21 Å³/atom (100 K, diffraction)."], "notes_on_the_results": {"notes": ["Through its 8 O, Sr shares faces with 2 Sr, and corners with 8 Cu and 8 B. Through its 4 O, Cu shares edges with 1 Cu and 1 B, and corners with 4 Sr and 2 B. Through its 3 O, B shares an edge with 1 Cu, and corners with 4 Sr and 2 Cu.", "The SrB₂O₄ in the mixture lies 7 meV per atom below a measured form, which is in space group Pbcn (COD 2004652).", "Another structure of this formula, one from the Materials Project in space group I4/mcm, is level with the crystal, and has nearly the same volume.", "The relaxed crystal is itself among the listed phases, one from the Materials Project, and the Materials Project or the COD lists a sample in its space group.", "The band gap is indirect, from a point near k = (0.42, 0, 0) to the zone-boundary point k = (1, 0, 0). The least direct gap lies at the zone-boundary point k = (1, 0, 0). Here k is in the reciprocal axes of the conventional cell.", "Without a U, the gap in r²SCAN of a compound with moments on an open d shell can be several times too narrow."]}, "run_times": {"relaxation_and_ground_state": ["r²SCAN single point, 8 runs: from 15 s (22 atoms, 32 k-points, spin-polarised, light settings) to 49 s (44 atoms, 16 k-points, spin-polarised, light settings) on 4 vCPUs (AMD EPYC), summing to 3.4 min.", "r²SCAN single point, 6 runs (spin-polarised): from 12 s (44 atoms, 16 k-points, light settings) to 30 s (22 atoms, 144 k-points) on 16 vCPUs (AMD EPYC), summing to 1.8 min.", "r²SCAN relaxation, 3 runs (22 atoms, 32 k-points, spin-polarised, 6 steps): 16 to 25 s each on 16 vCPUs (AMD EPYC), summing to 64 s.", "r²SCAN single point with band energies, 3 runs (22 atoms, 144 k-points, spin-polarised): from 32 s (bands at 17 k-points) to 51 s (bands at 80 k-points) on 16 vCPUs (AMD EPYC), summing to 2.2 min.", "Together these used 94 vCPU-minutes."]}}